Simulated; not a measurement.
{"formula": "CoSi2", "space_group": "Fm-3m", "property": "surface energy and work function", "of": {"face": "(1 0 0)", "terminations": ["2 Si, with Co at 1.33 Å beneath it as cut", "Co, with 2 Si at 1.33 Å beneath it as cut"]}, "method": {"name": "r²SCAN on a slab", "program": "dft", "known_error": "In our r²SCAN tests, work functions were 0.2 eV too low on average and up to 0.7 (37 faces of 16 crystals), and five elements' mean surface energies within 21% of measurement; compounds' are untested."}, "notes": ["The slab has no spin, so any moment that Co would take up at the face is left out.", "The surface stress is rough: in our test on one face of a metal, it went from 0.8 to 1.9 N/m with the mesh and the thickness.", "The cut breaks 28.3 Co–Si (2.30 Å) and 14.2 Si–Si (2.66 Å) bonds per nm², for the two new faces together.", "The slab's two sides differ, so its energy and stress are their means, and any pair of numbers is in the order of the terminations.", "The slab is bare and stoichiometric. A learned potential (PET-OMat) chose its cut and starting positions, from which r²SCAN relaxed it, with its middle held. A reconstruction may have been missed, and no other thickness was tried."], "values": {"mean_surface_energy_J_per_m2": 2.46, "work_function_eV": [4.75, 3.86], "mean_tensile_surface_stress_averaged_over_directions_N_per_m": 0.2, "outer_atoms_move_out_from_slab_middle_A": [{"Si": -0.04}, {"Co": -0.11}]}, "measured": ["The measured work function is 4.77 eV, on a bulk sample (quoted by Drummond, 1999).", "A measured value depends on the face, and on how clean and flat the surface was.", "Measured on CoSi2 (Fm-3m): work function 4.4 eV (approximate mid-value of reported values).", "Measured on CoSi2 (Fm-3m): work function 4.4 eV.", "Measured on CoSi2 (Fm-3m): work function 4.62 eV (polycrystal)."], "structure": {"cell": {"a": 5.315}, "sites": [["Co", "4a", 0, 0, 0], ["Si", "8c", 0.25, 0.25, 0.25]], "relaxed_in": "r²SCAN", "starting_structure": "a measured one from the Crystallography Open Database", "slab": {"atoms": 36, "thickness_A": 15.9, "surface_cell": {"a": 5.31, "b": 5.31, "gamma": 90.0}}}, "ground_state": {"method": "r²SCAN", "program": "dft", "energy_above_hull_meV_per_atom": 0, "magnetic_order": "none"}, "notes_on_the_results": {"notes": ["Relaxing doubles the face's cell.", "Another cut of this face gives 2.52 J/m²."]}, "run_times": {"this_property": ["The learned potential PET-OMat, first guess at the structure, which DFT may not use (3 atoms): 9 s on 4 vCPUs (AMD EPYC).", "The learned potential PET-OMat, screening and relaxations of candidate slabs, 3 runs (at most 112 atoms): from 29 s (1 face) to 92 s (7 faces) on 16 vCPUs (AMD EPYC), summing to 2.5 min.", "r²SCAN relaxation in a fixed cell, 5 runs (cell with vacuum): from 16 s (15 atoms, 100 k-points, 4 steps) to 5.2 min (48 atoms, 40 k-points, 4 steps) on 16 vCPUs, summing to 10 min.", "r²SCAN single point, 4 runs: from 24 s (15 atoms, 225 k-points, cell with vacuum) to 57 s (6 atoms, 3,025 k-points) on 4 vCPUs (Intel Xeon), summing to 2.6 min.", "r²SCAN single point, 5 runs: from 27 s (24 atoms, 165 k-points, cell with vacuum) to 1.9 min (48 atoms, 90 k-points, cell with vacuum) on 16 vCPUs (Intel Xeon), summing to 4.5 min.", "Together these used 4.8 vCPU-hours.", "These runs were for 5 cuts of its faces together."]}}